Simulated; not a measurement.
{"formula": "Cr4Mn2Ga3C3", "space_group": "C2/c", "property": "electric field gradients and quadrupole couplings", "method": {"name": "r²SCAN", "program": "dft", "known_error": "In our tests on 74 crystals, none a known magnet or with a U, 83 quadrupole couplings lay typically 10% from the measured ones, but small ones can be far off, and in four salts with nearly degenerate d orbitals Fe's Mössbauer splittings were mostly 1.6 to 3 times too large."}, "notes": ["The gradients are for atoms at rest. Vzz is the tensor's principal value of largest size. A coupling is the size of eQVzz/h, for the isotope's tabulated quadrupole moment Q (Stone, IAEA, INDC(NDS)-0833, 2021). A site's number counts its element's sites in the structure's order.", "The gradients are those of the magnetic state, whose order, uneven filling of the orbitals or slight distortion can give a site a gradient or an asymmetry that the structure's symmetry forbids. Where it makes a site's atoms differ, the largest is given. An NQR line leaves out the hyperfine field of that order, which would split it.", "The remaining notes are on the crystal's structure and ground state.", "r²SCAN can give a metal moments that are too large, or that the real one lacks, and can choose the wrong order."], "values": {"sites": {"Cr1": {"Vzz_1e21_V_per_m2": -1.0, "asymmetry": 0.66, "isotope": "53Cr", "quadrupole_coupling_size_MHz": 3.63, "highest_NQR_line_MHz": 1.94}, "Cr2": {"Vzz_1e21_V_per_m2": -1.12, "asymmetry": 0.54, "isotope": "53Cr", "quadrupole_coupling_size_MHz": 4.06, "highest_NQR_line_MHz": 2.12}, "Mn": {"Vzz_1e21_V_per_m2": -0.81, "asymmetry": 0.8, "isotope": "55Mn", "quadrupole_coupling_size_MHz": 6.48, "highest_NQR_line_MHz": 1.77}, "Ga1": {"Vzz_1e21_V_per_m2": -12.7, "asymmetry": 0.02, "Vzz_axis": "at 41° to its shortest bond (to Mn)", "isotope": "69Ga", "quadrupole_coupling_size_MHz": 52.4, "highest_NQR_line_MHz": 26.2}, "Ga2": {"Vzz_1e21_V_per_m2": -12.7, "asymmetry": 0.03, "Vzz_axis": "at 41° to its shortest bond (to Mn)", "isotope": "69Ga", "quadrupole_coupling_size_MHz": 52.4, "highest_NQR_line_MHz": 26.2}, "C1": {"Vzz_1e21_V_per_m2": 1.15, "asymmetry": 0.02}, "C2": {"Vzz_1e21_V_per_m2": -0.7, "asymmetry": 0.47}}}, "structure": {"cell": {"a": 8.676, "b": 5.04, "c": 12.977, "beta": 102.98}, "sites": [["Cr", "8f", 0.1111, 0.0871, 0.0843], ["Cr", "8f", 0.224, 0.0817, 0.4158], ["Mn", "8f", 0.051, 0.4179, 0.9065], ["Ga", "4e", 0, 0.9284, 0.25], ["Ga", "8f", 0.1725, 0.4117, 0.2503], ["C", "4c", 0.25, 0.25, 0], ["C", "8f", 0.0831, 0.2506, 0.5]], "relaxed_in": "r²SCAN", "starting_structure": "a calculated one from the Open Quantum Materials Database"}, "ground_state": {"method": "r²SCAN", "program": "dft", "energy_above_hull_meV_per_atom": 0, "magnetic_order": "antiferromagnetic"}, "notes_on_the_results": {"notes": ["By Löwdin's projections, Ga1's p orbital along the axis of Vzz holds 1.00 electrons, and the two across it 0.65 each on average; Ga2's p orbital along the axis of Vzz holds 1.00 electrons, and the two across it 0.66 each on average. These counts move charge from anions to cations, so they compare only between sites with like neighbours, and to about 0.03 electron. In our tests such counts followed large changes of a gradient, but not always those of about 10%.", "At Cr1, Cr2, Mn, C1 and C2, a coarser mesh of k-points may change the gradient by up to a quarter, or by 0.04 × 10²¹ V/m² where it is small."]}, "run_times": {"this_property": ["r²SCAN single point with electric field gradients, 2 runs (24 atoms, spin-polarised): 5.3 min (672 k-points) and 8.5 min (363 k-points) on 16 vCPUs.", "r²SCAN single point (24 atoms, 363 k-points, spin-polarised): 6.1 min on 16 vCPUs (Intel Xeon).", "Together these used 5.3 vCPU-hours."]}}